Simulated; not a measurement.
{"formula": "Li2ZrSe3", "space_group": "C2/m", "property": "electric field gradients and quadrupole couplings", "method": {"name": "r²SCAN", "program": "dft", "known_error": "In our tests on 74 crystals, 83 quadrupole couplings of various elements lay typically 10% from the measured ones, and within 25% four times in five, though small ones can be far off."}, "notes": ["The gradients are for atoms at rest. Vzz is the tensor's principal value of largest size. A coupling is the size of eQVzz/h, for the isotope's tabulated quadrupole moment Q (Stone, IAEA, INDC(NDS)-0833, 2021). A site's number counts its element's sites in the structure's order.", "The remaining notes are on the crystal's structure and ground state.", "The gap in r²SCAN is typically 20 to 30% too narrow, by our tests."], "caution": "Some of these results are doubtful; see the notes after them.", "structure": {"cell": {"a": 6.715, "b": 11.627, "c": 6.762, "beta": 109.43}, "sites": [["Li", "2a", 0, 0, 0], ["Li", "2d", 0, 0.5, 0.5], ["Li", "4g", 0, 0.3318, 0], ["Zr", "4h", 0, 0.1668, 0.5], ["Se", "4i", 0.2365, 0, 0.7455], ["Se", "8j", 0.247, 0.1721, 0.2578]], "relaxed_in": "r²SCAN", "starting_structure": "a calculated one from the Alexandria database"}, "values": {"sites": {"Li1": {"Vzz_1e21_V_per_m2": -0.066, "asymmetry": 0.06, "Vzz_axis": "towards a neighbouring Se", "isotope": "7Li", "quadrupole_coupling_size_MHz": 0.064, "highest_NQR_line_MHz": 0.032}, "Li2": {"Vzz_1e21_V_per_m2": 0.006, "asymmetry": 0.93, "Vzz_axis": "at 77° to its shortest bond (to Se)", "isotope": "7Li", "quadrupole_coupling_size_MHz": 0.0057, "highest_NQR_line_MHz": 0.0032}, "Li3": {"Vzz_1e21_V_per_m2": 0.033, "asymmetry": 0.01, "Vzz_axis": "towards a neighbouring Se", "isotope": "7Li", "quadrupole_coupling_size_MHz": 0.032, "highest_NQR_line_MHz": 0.016}, "Zr": {"Vzz_1e21_V_per_m2": -1.0, "asymmetry": 0.06, "isotope": "91Zr", "quadrupole_coupling_size_MHz": 4.24, "highest_NQR_line_MHz": 1.27}, "Se1": {"Vzz_1e21_V_per_m2": -2.98, "asymmetry": 0.47}, "Se2": {"Vzz_1e21_V_per_m2": -2.61, "asymmetry": 0.37}}}, "ground_state": {"method": "r²SCAN", "program": "dft", "energy_above_hull_meV_per_atom": 0, "magnetic_order": "none"}, "notes_on_the_results": {"notes": ["Where the asymmetry is near 1, Vzz's sign and axis say little."]}, "run_times": {"this_property": ["r²SCAN single point with electric field gradients (12 atoms, 180 k-points): 32 s on 4 vCPUs (Intel Xeon)."]}}